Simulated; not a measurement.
{"formula": "BaAuZn", "space_group": "P6_3/mmc", "property": "electric field gradients and quadrupole couplings", "method": {"name": "r²SCAN", "program": "dft", "known_error": "These runs use's own PAW data, which differ from the ground state's."}, "notes": ["The gradients are for atoms at rest. Vzz is the tensor's principal value of largest size. A coupling is the size of eQVzz/h, for the isotope's tabulated quadrupole moment Q (Stone, IAEA, INDC(NDS)-0833, 2021).", "Spin–orbit coupling is left out, which can move the gradients at and beside Au. In our tests it moved some heavy elements' by next to nothing, and Bi's in Bi₂Se₃ by over half."], "caution": "Some of these results are doubtful; see the notes after them.", "structure": {"cell": {"a": 4.631, "c": 9.002}, "sites": [["Ba", "2a", 0, 0, 0], ["Au", "2c", "1/3", "2/3", 0.25], ["Zn", "2d", "1/3", "2/3", 0.75]], "relaxed_in": "r²SCAN", "starting_structure": "a calculated one, made by putting other elements into a structure from the Materials Project or the Crystallography Open Database and relaxing it with the learned potential PET-OMat"}, "values": {"sites": {"Ba": {"Vzz_1e21_V_per_m2": -6.09, "asymmetry": 0.0, "isotope": "137Ba", "quadrupole_coupling_size_MHz": 34.7, "highest_NQR_line_MHz": 17.4}, "Au": {"Vzz_1e21_V_per_m2": 26.2, "asymmetry": 0.0, "Vzz_axis": "along c", "isotope": "197Au", "quadrupole_coupling_size_MHz": 346, "highest_NQR_line_MHz": 173}, "Zn": {"Vzz_1e21_V_per_m2": 8.21, "asymmetry": 0.0, "isotope": "67Zn", "quadrupole_coupling_size_MHz": 24.2, "highest_NQR_line_MHz": 7.27}}}, "ground_state": {"method": "r²SCAN", "program": "dft", "energy_above_hull_meV_per_atom": 0, "magnetic_order": "none"}, "notes_on_the_results": {"notes": ["By Löwdin's projections in the DFT code, Au's d orbitals hold 9.74 electrons, and dxy + dx²−y² − (dxz + dyz)/2 − dz² is −0.01, with z along the axis of Vzz. These counts move charge from anions to cations, so they compare only between sites with like neighbours, and to about 0.03 electron. A positive imbalance makes Vzz more positive, but uneven p orbitals, which aren't counted, often outweigh it.", "The gradient at Au is less sure than the known error says. Those of linear gold(I) were 11 to 38% too small, and those of square-planar gold(III) up to 1.9 mm/s off, most of all where the measured one is near zero.", "At Ba and Zn, a coarser mesh of k-points may change the gradient by up to a quarter, or by 0.04 × 10²¹ V/m² where it is small."]}, "run_times": {"this_property": ["r²SCAN single point with electric field gradients (6 atoms, 2,700 k-points): 62 s on 4 vCPUs (Intel Xeon).", "r²SCAN single point with electric field gradients on a coarser k-mesh as a check (6 atoms, 1,372 k-points): 18 s on 4 vCPUs (Intel Xeon).", "r²SCAN single point (6 atoms, 726 k-points): 14 s on 4 vCPUs (AMD EPYC).", "Together these used 6.3 vCPU-minutes."]}}